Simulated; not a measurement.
{"formula": "PdTe", "space_group": "P6_3/mmc", "property": "dilute substitutional solute", "of": {"solute": "Sn"}, "method": {"name": "r²SCAN supercell, relaxed in a fixed cell and corrected for its strain", "program": "dft", "known_error": "In pure non-magnetic metals, plain r²SCAN missed 22 measured heats of solution by 0.13 eV on average and up to 0.5, 32 changes of volume by 0.6 Å³ and up to 3.8, with transition metals' the worst, and 18 bindings with a vacancy by 0.07 eV and up to 0.2, and all three heats at saturation were 0.3 to 0.7 eV too high; no compound was checked."}, "notes": ["One atom of Sn took the place of one of Te or Pd in a supercell of 48 atoms that repeats every 10.1 Å, and the atoms were relaxed in the fixed cell. Each of two unlike sites was calculated.", "The values leave out spin–orbit coupling."], "caution": "The crystal's structure or ground state is in some doubt; see the notes after the results.", "values": {"replaces": "Te", "heat_of_solution_from_its_element_eV": -0.62, "chemical_potential_of_the_replaced_atom_for_that_heat_from_its_element_eV": -0.25, "heat_of_solution_at_saturation_eV": -0.02, "change_of_volume_Å3_per_solute_atom": -2.6}, "structure": {"cell": {"a": 4.183, "c": 5.739}, "sites": [["Pd", "2a", 0, 0, 0], ["Te", "2c", "1/3", "2/3", 0.25]], "relaxed_in": "r²SCAN", "starting_structure": "a measured one from the Crystallography Open Database"}, "ground_state": {"method": "r²SCAN", "program": "dft", "energy_above_hull_meV_per_atom": 23, "magnetic_order": "none"}, "notes_on_the_results": {"notes": ["Its heat of solution on Te is −0.62 eV, counted from grey Sn (space group Fd-3m), so dissolving it gives off heat. By these energies the host lies above a mixture of other phases, and so can't grow in equilibrium. The conditions that those would set stand in for its growth, with a chemical potential, counted from the element at 0 K, of −0.25 eV for Te. The heat would be 0.79 eV on Pd. At saturation the heat on Te is −0.02 eV, with chemical potentials, counted from the elements at 0 K, of −0.60 eV for Sn and −0.25 eV for Te, in equilibrium with solid PdTe₂ from the Materials Project, solid Pd₃Te₂ from OQMD and solid Pd₅SnTe₂ from Alexandria. That heat depends on how stable solid Pd₃Te₂ and solid Pd₅SnTe₂ really are, for which only a predicted structure was used. With little or no cost even then, it may dissolve far beyond the dilute limit, or form a compound that isn't listed. The host lies 23 meV per atom above its competing phases of other formulas, and is taken as level with them for the chemical potentials, which is a convention: setting them by the host and some of those phases could move a heat by many times that much. r²SCAN puts grey tin about 0.1 eV too low beside the metal, which raises a heat that is counted from it.", "With the Sn on Te, relaxing moves the nearest atoms: 6 Pd by 0.04 Å inwards. The Sn stays on the site, and as nearest neighbours has 6 Pd at 2.77 Å. By the cell's stress and the host's bulk modulus, each atom of Sn would shrink the crystal by 2.6 Å³, or 12% of a mean atom's volume. This state has no moments, and no run started with one on the solute.", "On Pd the Sn would change the volume by +17.5 Å³, and has 2 Pd at 2.88 Å and 6 Te at 2.98 Å.", "No site between the atoms was calculated. Each cell was relaxed again after the Sn had been pushed 0.3 Å off its place, so that no symmetry could hold it. That gained no more than 0.02 eV. A lower form may still have been missed. Zero-point motion and the entropy of vibrations are left out.", "The remaining notes are on the crystal's structure and ground state.", "Learned potentials relaxed some other structures of this formula and put them higher, and DFT didn't calculate them, so one may still be lower."]}, "run_times": {"this_property": ["Choice of a supercell: 2 s on 16 vCPUs (Intel Xeon).", "r²SCAN single point, 3 runs (4 atoms, 1,536 k-points): 10 to 16 s each on 4 vCPUs (Intel Xeon), summing to 40 s.", "r²SCAN relaxation in a fixed cell, 6 runs (48 atoms, 3×3×3 k-mesh): from 27 s (4 steps) to 2.0 min (5 steps) on 16 vCPUs (AMD EPYC), summing to 6.7 min.", "r²SCAN single point, 4 runs (48 atoms): from 36 s (3×3×3 k-mesh, spin-polarised) to 76 s (128 k-points) on 16 vCPUs (AMD EPYC), summing to 3.8 min.", "Together these used 2.8 vCPU-hours.", "Its runs, timed or not, include those on the perfect crystal, but not any shared ones behind its elements' energies and its competing phases."]}}